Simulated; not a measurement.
{"series": "On surfaces of AlF₃, a metal atom takes 3 NMe₂ in exchange for the surface's halide", "what_changes": "the face or the site", "about": "These values are gathered from the members' own records, and the series may have further members that aren't given here. A pair of members is compared in the methods that have both. The methods disagree on it if two put it in opposite orders, each by more than any stated margin, and it's otherwise too close to tell if one is within that margin. Signs are counted likewise. A percentage is null where the mean size is within the margin. Agreement between methods doesn't show that they're right.", "quantities": [{"quantity": "the energy to take up the last ligand from its acid, in eV", "methods_and_checks": ["A model of a step in thermal atomic layer etching. Materials and reagents are varied systematically, so this pair needn't be a known or workable etch. Each value is the energy of its equation's right side less the left, so a large positive one is a very unfavourable step. What isn't in square brackets is a gas. Each gas is the one written molecule, though some would condense or form dimers, as those of Al and Ga do strongly. Plane-wave PAW DFT, with no zero-point terms. Learned potentials proposed the structures, r²SCAN+rVV10 converged them, and any other method is a single point on those. RPBE has no dispersion term, so can put a state that dispersion binds, as it does a large adsorbed molecule, far too high. This sort missed our check against the temperatures at which chlorosilanes and TiCl₄ begin to etch fluoride powders, which tests only an order. Over 17 cases, the energy of an atom's whole removal from one flat face in r²SCAN+rVV10 put 28 of 38 like pairs (74%) in the measured order, where the mark was 75% and chance gives 50%. Those cases rest on seven slabs, and no other ligand or sort of surface was tested. With two or more ligands on the atom, one search alone can miss a far lower form. "], "members": [{"member": "amorphous AlF₃", "note": "[Al with 2 NMe₂] + HNMe₂ → [Al with 3 NMe₂] + HF. With 2 NMe₂, 1 of the surface's own F has gone to a new site, and that state's energy includes this, on which the methods can differ much. With 3 NMe₂, 1 of the surface's own F has gone to a new site, and that state's energy includes this, on which the methods can differ much. NMe₂ is dimethylamide. Its own record lists a doubt.", "r²SCAN+rVV10": 1.59, "HSE06-D3(BJ)": 1.42, "rev-vdW-DF2": 1.35, "RPBE": 1.38, "ωB97M-V": 1.48}, {"member": "α-AlF₃(01-12) at its fivefold site", "note": "[Al with 2 NMe₂] + HNMe₂ → [Al with 3 NMe₂] + HF. With 3 NMe₂, the Al atom has moved 3.5 Å from its site, and is already partly removed. NMe₂ is dimethylamide. By a learned potential, the surface with 2 NMe₂ on its Al atom and 2 F fewer is metastable by about 2.0 eV.", "r²SCAN+rVV10": 1.57, "HSE06-D3(BJ)": 1.25, "rev-vdW-DF2": 1.28, "ωB97M-V": 1.45}, {"member": "α-AlF₃(01-12) at its sixfold site", "note": "[Al with 2 NMe₂] + HNMe₂ → [Al with 3 NMe₂] + HF. With 3 NMe₂, the Al atom has moved 3.2 Å from its site, and is already partly removed. NMe₂ is dimethylamide. By a learned potential, the surface with 2 NMe₂ on its Al atom and 2 F fewer is metastable by about 1.3 eV.", "r²SCAN+rVV10": 1.3, "HSE06-D3(BJ)": 1.0, "rev-vdW-DF2": 0.96, "RPBE": 0.7, "ωB97M-V": 1.16}, {"member": "α-AlF₃(01-12) with one added AlF₃ unit", "note": "[Al with 2 NMe₂] + HNMe₂ → [Al with 3 NMe₂] + HF. With 2 NMe₂, the Al atom has moved 3.5 Å from its site. With 3 NMe₂, the Al atom has moved 3.4 Å from its site. NMe₂ is dimethylamide.", "r²SCAN+rVV10": 1.45, "HSE06-D3(BJ)": 1.33, "rev-vdW-DF2": 1.34, "RPBE": 1.7, "ωB97M-V": 1.35}, {"member": "α-AlF₃(11-20)", "note": "[Al with 2 NMe₂] + HNMe₂ → [Al with 3 NMe₂] + HF. NMe₂ is dimethylamide. By a learned potential, the surface with 3 NMe₂ on its Al atom and 3 F fewer is metastable by about 1.1 eV.", "r²SCAN+rVV10": 2.29, "HSE06-D3(BJ)": 2.1, "rev-vdW-DF2": 2.13, "RPBE": 2.42, "ωB97M-V": 2.19}]}, {"quantity": "the energy for the atom to leave with its ligands, in eV", "methods_and_checks": ["A model of a step in thermal atomic layer etching. Materials and reagents are varied systematically, so this pair needn't be a known or workable etch. Each value is the energy of its equation's right side less the left, so a large positive one is a very unfavourable step. What isn't in square brackets is a gas. Each gas is the one written molecule, though some would condense or form dimers, as those of Al and Ga do strongly. Plane-wave PAW DFT, with no zero-point terms. Learned potentials proposed the structures, r²SCAN+rVV10 converged them, and any other method is a single point on those. RPBE has no dispersion term, so can put a state that dispersion binds, as it does a large adsorbed molecule, far too high. This sort missed our check against the temperatures at which chlorosilanes and TiCl₄ begin to etch fluoride powders, which tests only an order. Over 17 cases, the energy of an atom's whole removal from one flat face in r²SCAN+rVV10 put 28 of 38 like pairs (74%) in the measured order, where the mark was 75% and chance gives 50%. Those cases rest on seven slabs, and no other ligand or sort of surface was tested. With two or more ligands on the atom, one search alone can miss a far lower form. "], "members": [{"member": "amorphous AlF₃", "note": "[Al with 3 NMe₂] → [vacancy] + Al(NMe₂)₃. With 3 NMe₂, 1 of the surface's own F has gone to a new site, and that state's energy includes this, on which the methods can differ much. Its own record lists a doubt.", "r²SCAN+rVV10": 4.3, "HSE06-D3(BJ)": 4.0, "rev-vdW-DF2": 3.74, "RPBE": 1.44, "ωB97M-V": 4.31}, {"member": "α-AlF₃(01-12) at its fivefold site", "note": "[Al with 3 NMe₂] → [vacancy] + Al(NMe₂)₃. With 3 NMe₂, the Al atom has moved 3.5 Å from its site, and is already partly removed. By a learned potential, the surface with 3 NMe₂ on its Al atom and 3 F fewer is metastable by about 1.6 eV. In r²SCAN+rVV10 the vacancy can heal by 0.7 eV.", "r²SCAN+rVV10": 4.47, "HSE06-D3(BJ)": 4.13, "rev-vdW-DF2": 3.75, "RPBE": 1.22, "ωB97M-V": 4.46}, {"member": "α-AlF₃(01-12) at its sixfold site", "note": "[Al with 3 NMe₂] → [vacancy] + Al(NMe₂)₃. With 3 NMe₂, the Al atom has moved 3.2 Å from its site, and is already partly removed. In r²SCAN+rVV10 the vacancy can heal by 0.8 eV.", "r²SCAN+rVV10": 5.14, "HSE06-D3(BJ)": 4.82, "rev-vdW-DF2": 4.45, "RPBE": 2.09, "ωB97M-V": 5.12}, {"member": "α-AlF₃(01-12) with one added AlF₃ unit", "note": "[Al with 3 NMe₂] → [vacancy] + Al(NMe₂)₃. With 3 NMe₂, the Al atom has moved 3.4 Å from its site.", "r²SCAN+rVV10": 4.15, "HSE06-D3(BJ)": 3.85, "rev-vdW-DF2": 3.52, "RPBE": 1.17, "ωB97M-V": 4.14}, {"member": "α-AlF₃(11-20)", "note": "[Al with 3 NMe₂] → [vacancy] + Al(NMe₂)₃. By a learned potential, the surface with 3 NMe₂ on its Al atom and 3 F fewer is metastable by about 1.1 eV. In r²SCAN+rVV10 the vacancy can heal by 0.9 eV.", "r²SCAN+rVV10": 3.5, "HSE06-D3(BJ)": 3.17, "rev-vdW-DF2": 2.84, "RPBE": 0.34, "ωB97M-V": 3.46}], "agreement": {"margin": 0.03, "all methods but RPBE": {"on_each_member's_sign": {"agree": 5, "disagree": 0}, "on_each_pair's_order": {"agree": 9, "disagree": 0, "too_close_to_tell": 1}}, "all methods": {"on_each_member's_sign": {"agree": 5, "disagree": 0}, "on_each_pair's_order": {"agree": 9, "disagree": 1}}, "HSE06-D3(BJ) against r²SCAN+rVV10": {"on_each_member's_sign": {"agree": 5, "disagree": 0}, "on_each_pair's_order": {"agree": 10, "disagree": 0}, "mean_difference": -0.318, "mean_absolute_difference_as_percent_of_the_mean_size": 7.4, "mean_absolute_difference_in_changes_between_members_as_percent_of_their_mean_size": 3.1}, "rev-vdW-DF2 against r²SCAN+rVV10": {"on_each_member's_sign": {"agree": 5, "disagree": 0}, "on_each_pair's_order": {"agree": 9, "disagree": 0, "too_close_to_tell": 1}, "mean_difference": -0.652, "mean_absolute_difference_as_percent_of_the_mean_size": 15.1, "mean_absolute_difference_in_changes_between_members_as_percent_of_their_mean_size": 10.6}, "ωB97M-V against r²SCAN+rVV10": {"on_each_member's_sign": {"agree": 5, "disagree": 0}, "on_each_pair's_order": {"agree": 10, "disagree": 0}, "mean_difference": -0.014, "mean_absolute_difference_as_percent_of_the_mean_size": 0.4, "mean_absolute_difference_in_changes_between_members_as_percent_of_their_mean_size": 3.1}, "RPBE against r²SCAN+rVV10": {"on_each_member's_sign": {"agree": 5, "disagree": 0}, "on_each_pair's_order": {"agree": 9, "disagree": 1}, "mean_difference": -3.06, "mean_absolute_difference_as_percent_of_the_mean_size": 71.0, "mean_absolute_difference_in_changes_between_members_as_percent_of_their_mean_size": 26.7}}}, {"quantity": "the energy of the whole removal from this site, in eV", "methods_and_checks": ["A model of a step in thermal atomic layer etching. Materials and reagents are varied systematically, so this pair needn't be a known or workable etch. Each value is the energy of its equation's right side less the left, so a large positive one is a very unfavourable step. What isn't in square brackets is a gas. Each gas is the one written molecule, though some would condense or form dimers, as those of Al and Ga do strongly. Plane-wave PAW DFT, with no zero-point terms. Learned potentials proposed the structures, r²SCAN+rVV10 converged them, and any other method is a single point on those. RPBE has no dispersion term, so can put a state that dispersion binds, as it does a large adsorbed molecule, far too high. This sort missed our check against the temperatures at which chlorosilanes and TiCl₄ begin to etch fluoride powders, which tests only an order. Over 17 cases, the energy of an atom's whole removal from one flat face in r²SCAN+rVV10 put 28 of 38 like pairs (74%) in the measured order, where the mark was 75% and chance gives 50%. Those cases rest on seven slabs, and no other ligand or sort of surface was tested. With two or more ligands on the atom, one search alone can miss a far lower form. "], "members": [{"member": "amorphous AlF₃", "note": "[surface] + 3 HNMe₂ → [vacancy] + Al(NMe₂)₃ + 3 HF. Its own record lists a doubt.", "r²SCAN+rVV10": 7.57, "HSE06-D3(BJ)": 6.91, "rev-vdW-DF2": 6.71, "RPBE": 5.82, "ωB97M-V": 7.28}, {"member": "α-AlF₃(01-12) at its fivefold site", "note": "[surface] + 3 HNMe₂ → [vacancy] + Al(NMe₂)₃ + 3 HF. In r²SCAN+rVV10 the vacancy can heal by 0.7 eV.", "r²SCAN+rVV10": 8.87, "HSE06-D3(BJ)": 8.21, "rev-vdW-DF2": 7.78, "RPBE": 6.63, "ωB97M-V": 8.54}, {"member": "α-AlF₃(01-12) at its sixfold site", "note": "[surface] + 3 HNMe₂ → [vacancy] + Al(NMe₂)₃ + 3 HF. In r²SCAN+rVV10 the vacancy can heal by 0.8 eV.", "r²SCAN+rVV10": 8.94, "HSE06-D3(BJ)": 8.28, "rev-vdW-DF2": 7.83, "RPBE": 6.71, "ωB97M-V": 8.6}, {"member": "α-AlF₃(01-12) with one added AlF₃ unit", "note": "[surface] + 3 HNMe₂ → [vacancy] + Al(NMe₂)₃ + 3 HF.", "r²SCAN+rVV10": 6.69, "HSE06-D3(BJ)": 6.17, "rev-vdW-DF2": 5.87, "RPBE": 5.21, "ωB97M-V": 6.4}, {"member": "α-AlF₃(11-20)", "note": "[surface] + 3 HNMe₂ → [vacancy] + Al(NMe₂)₃ + 3 HF. In r²SCAN+rVV10 the vacancy can heal by 0.9 eV.", "r²SCAN+rVV10": 7.46, "HSE06-D3(BJ)": 6.89, "rev-vdW-DF2": 6.54, "RPBE": 5.63, "ωB97M-V": 7.14}], "agreement": {"margin": 0.03, "all methods but RPBE": {"on_each_member's_sign": {"agree": 5, "disagree": 0}, "on_each_pair's_order": {"agree": 9, "disagree": 0, "too_close_to_tell": 1}}, "all methods": {"on_each_member's_sign": {"agree": 5, "disagree": 0}, "on_each_pair's_order": {"agree": 9, "disagree": 0, "too_close_to_tell": 1}}, "HSE06-D3(BJ) against r²SCAN+rVV10": {"on_each_member's_sign": {"agree": 5, "disagree": 0}, "on_each_pair's_order": {"agree": 9, "disagree": 0, "too_close_to_tell": 1}, "mean_difference": -0.614, "mean_absolute_difference_as_percent_of_the_mean_size": 7.8, "mean_absolute_difference_in_changes_between_members_as_percent_of_their_mean_size": 6.3}, "rev-vdW-DF2 against r²SCAN+rVV10": {"on_each_member's_sign": {"agree": 5, "disagree": 0}, "on_each_pair's_order": {"agree": 10, "disagree": 0}, "mean_difference": -0.96, "mean_absolute_difference_as_percent_of_the_mean_size": 12.1, "mean_absolute_difference_in_changes_between_members_as_percent_of_their_mean_size": 13.7}, "ωB97M-V against r²SCAN+rVV10": {"on_each_member's_sign": {"agree": 5, "disagree": 0}, "on_each_pair's_order": {"agree": 10, "disagree": 0}, "mean_difference": -0.314, "mean_absolute_difference_as_percent_of_the_mean_size": 4.0, "mean_absolute_difference_in_changes_between_members_as_percent_of_their_mean_size": 2.4}, "RPBE against r²SCAN+rVV10": {"on_each_member's_sign": {"agree": 5, "disagree": 0}, "on_each_pair's_order": {"agree": 10, "disagree": 0}, "mean_difference": -1.91, "mean_absolute_difference_as_percent_of_the_mean_size": 24.1, "mean_absolute_difference_in_changes_between_members_as_percent_of_their_mean_size": 33.8}}}, {"quantity": "the energy to take up the last ligand from another reagent, in eV", "methods_and_checks": ["A model of a step in thermal atomic layer etching. Materials and reagents are varied systematically, so this pair needn't be a known or workable etch. Each value is the energy of its equation's right side less the left, so a large positive one is a very unfavourable step. What isn't in square brackets is a gas. Each gas is the one written molecule, though some would condense or form dimers, as those of Al and Ga do strongly. Plane-wave PAW DFT, with no zero-point terms. Learned potentials proposed the structures, r²SCAN+rVV10 converged them, and any other method is a single point on those. RPBE has no dispersion term, so can put a state that dispersion binds, as it does a large adsorbed molecule, far too high. This sort missed our check against the temperatures at which chlorosilanes and TiCl₄ begin to etch fluoride powders, which tests only an order. Over 17 cases, the energy of an atom's whole removal from one flat face in r²SCAN+rVV10 put 28 of 38 like pairs (74%) in the measured order, where the mark was 75% and chance gives 50%. Those cases rest on seven slabs, and no other ligand or sort of surface was tested. With two or more ligands on the atom, one search alone can miss a far lower form. "], "members": [{"member": "amorphous AlF₃", "note": "[Al with 2 NMe₂] + Ga(NMe₂)₃ → [Al with 3 NMe₂] + GaF(NMe₂)₂. With 2 NMe₂, 1 of the surface's own F has gone to a new site, and that state's energy includes this, on which the methods can differ much. With 3 NMe₂, 1 of the surface's own F has gone to a new site, and that state's energy includes this, on which the methods can differ much. Its own record lists a doubt.", "r²SCAN+rVV10": 0.85, "HSE06-D3(BJ)": 0.74, "rev-vdW-DF2": 0.65, "RPBE": 0.46, "ωB97M-V": 0.78}, {"member": "α-AlF₃(01-12) at its fivefold site", "note": "[Al with 2 NMe₂] + Ga(NMe₂)₃ → [Al with 3 NMe₂] + GaF(NMe₂)₂. With 3 NMe₂, the Al atom has moved 3.5 Å from its site, and is already partly removed. By a learned potential, the surface with 2 NMe₂ on its Al atom and 2 F fewer is metastable by about 2.0 eV.", "r²SCAN+rVV10": 0.84, "HSE06-D3(BJ)": 0.57, "ωB97M-V": 0.75}, {"member": "α-AlF₃(01-12) at its sixfold site", "note": "[Al with 2 NMe₂] + Ga(NMe₂)₃ → [Al with 3 NMe₂] + GaF(NMe₂)₂. With 3 NMe₂, the Al atom has moved 3.2 Å from its site, and is already partly removed. By a learned potential, the surface with 2 NMe₂ on its Al atom and 2 F fewer is metastable by about 1.3 eV.", "r²SCAN+rVV10": 0.56, "HSE06-D3(BJ)": 0.32, "rev-vdW-DF2": 0.26, "RPBE": -0.21, "ωB97M-V": 0.47}, {"member": "α-AlF₃(01-12) with one added AlF₃ unit", "note": "[Al with 2 NMe₂] + Ga(NMe₂)₃ → [Al with 3 NMe₂] + GaF(NMe₂)₂. With 2 NMe₂, the Al atom has moved 3.5 Å from its site. With 3 NMe₂, the Al atom has moved 3.4 Å from its site.", "r²SCAN+rVV10": 0.72, "HSE06-D3(BJ)": 0.65, "rev-vdW-DF2": 0.65, "RPBE": 0.79, "ωB97M-V": 0.65}, {"member": "α-AlF₃(11-20)", "note": "[Al with 2 NMe₂] + Ga(NMe₂)₃ → [Al with 3 NMe₂] + GaF(NMe₂)₂. By a learned potential, the surface with 3 NMe₂ on its Al atom and 3 F fewer is metastable by about 1.1 eV.", "r²SCAN+rVV10": 1.56, "HSE06-D3(BJ)": 1.41, "rev-vdW-DF2": 1.44, "RPBE": 1.5, "ωB97M-V": 1.49}]}, {"quantity": "the energy of the whole removal from this site by that reagent, in eV", "methods_and_checks": ["A model of a step in thermal atomic layer etching. Materials and reagents are varied systematically, so this pair needn't be a known or workable etch. Each value is the energy of its equation's right side less the left, so a large positive one is a very unfavourable step. What isn't in square brackets is a gas. Each gas is the one written molecule, though some would condense or form dimers, as those of Al and Ga do strongly. Plane-wave PAW DFT, with no zero-point terms. Learned potentials proposed the structures, r²SCAN+rVV10 converged them, and any other method is a single point on those. RPBE has no dispersion term, so can put a state that dispersion binds, as it does a large adsorbed molecule, far too high. This sort missed our check against the temperatures at which chlorosilanes and TiCl₄ begin to etch fluoride powders, which tests only an order. Over 17 cases, the energy of an atom's whole removal from one flat face in r²SCAN+rVV10 put 28 of 38 like pairs (74%) in the measured order, where the mark was 75% and chance gives 50%. Those cases rest on seven slabs, and no other ligand or sort of surface was tested. With two or more ligands on the atom, one search alone can miss a far lower form. "], "members": [{"member": "amorphous AlF₃", "note": "[surface] + 3 Ga(NMe₂)₃ → [vacancy] + Al(NMe₂)₃ + 3 GaF(NMe₂)₂. Its own record lists a doubt.", "r²SCAN+rVV10": 5.36, "HSE06-D3(BJ)": 4.86, "rev-vdW-DF2": 4.63, "RPBE": 3.09, "ωB97M-V": 5.19}, {"member": "α-AlF₃(01-12) at its fivefold site", "note": "[surface] + 3 Ga(NMe₂)₃ → [vacancy] + Al(NMe₂)₃ + 3 GaF(NMe₂)₂. In r²SCAN+rVV10 the vacancy can heal by 0.7 eV.", "r²SCAN+rVV10": 6.67, "HSE06-D3(BJ)": 6.16, "rev-vdW-DF2": 5.7, "RPBE": 3.89, "ωB97M-V": 6.45}, {"member": "α-AlF₃(01-12) at its sixfold site", "note": "[surface] + 3 Ga(NMe₂)₃ → [vacancy] + Al(NMe₂)₃ + 3 GaF(NMe₂)₂. In r²SCAN+rVV10 the vacancy can heal by 0.8 eV.", "r²SCAN+rVV10": 6.73, "HSE06-D3(BJ)": 6.23, "rev-vdW-DF2": 5.76, "RPBE": 3.98, "ωB97M-V": 6.51}, {"member": "α-AlF₃(01-12) with one added AlF₃ unit", "note": "[surface] + 3 Ga(NMe₂)₃ → [vacancy] + Al(NMe₂)₃ + 3 GaF(NMe₂)₂.", "r²SCAN+rVV10": 4.48, "HSE06-D3(BJ)": 4.12, "rev-vdW-DF2": 3.8, "RPBE": 2.47, "ωB97M-V": 4.3}, {"member": "α-AlF₃(11-20)", "note": "[surface] + 3 Ga(NMe₂)₃ → [vacancy] + Al(NMe₂)₃ + 3 GaF(NMe₂)₂. In r²SCAN+rVV10 the vacancy can heal by 0.9 eV.", "r²SCAN+rVV10": 5.25, "HSE06-D3(BJ)": 4.84, "rev-vdW-DF2": 4.47, "RPBE": 2.89, "ωB97M-V": 5.04}], "agreement": {"margin": 0.03, "all methods but RPBE": {"on_each_member's_sign": {"agree": 5, "disagree": 0}, "on_each_pair's_order": {"agree": 9, "disagree": 0, "too_close_to_tell": 1}}, "all methods": {"on_each_member's_sign": {"agree": 5, "disagree": 0}, "on_each_pair's_order": {"agree": 9, "disagree": 0, "too_close_to_tell": 1}}, "HSE06-D3(BJ) against r²SCAN+rVV10": {"on_each_member's_sign": {"agree": 5, "disagree": 0}, "on_each_pair's_order": {"agree": 9, "disagree": 0, "too_close_to_tell": 1}, "mean_difference": -0.456, "mean_absolute_difference_as_percent_of_the_mean_size": 8.0, "mean_absolute_difference_in_changes_between_members_as_percent_of_their_mean_size": 6.6}, "rev-vdW-DF2 against r²SCAN+rVV10": {"on_each_member's_sign": {"agree": 5, "disagree": 0}, "on_each_pair's_order": {"agree": 10, "disagree": 0}, "mean_difference": -0.826, "mean_absolute_difference_as_percent_of_the_mean_size": 14.5, "mean_absolute_difference_in_changes_between_members_as_percent_of_their_mean_size": 13.9}, "ωB97M-V against r²SCAN+rVV10": {"on_each_member's_sign": {"agree": 5, "disagree": 0}, "on_each_pair's_order": {"agree": 10, "disagree": 0}, "mean_difference": -0.2, "mean_absolute_difference_as_percent_of_the_mean_size": 3.5, "mean_absolute_difference_in_changes_between_members_as_percent_of_their_mean_size": 2.4}, "RPBE against r²SCAN+rVV10": {"on_each_member's_sign": {"agree": 5, "disagree": 0}, "on_each_pair's_order": {"agree": 10, "disagree": 0}, "mean_difference": -2.43, "mean_absolute_difference_as_percent_of_the_mean_size": 42.7, "mean_absolute_difference_in_changes_between_members_as_percent_of_their_mean_size": 34.1}}}]}